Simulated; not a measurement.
{"formula": "C9H18N4O2", "space_group": "P-1", "property": "Bader charges", "method": {"name": "r²SCAN+rVV10, with Bader's analysis of the density", "program": "our DFT code", "known_error": "In our tests on over 100 crystals, our DFT code's and VASP's mean charges of an element differed by 0.01 e in the median, and by about 0.3 e at most, in perchlorates, where our DFT code's match a calculation with all the electrons."}, "notes": ["Sites are numbered by element in the order of the structure's list, and are given only where an element's atoms differ by 0.05 e or more.", "A Bader charge is not an oxidation state: in a salt it's usually smaller, and in an alloy it also counts how the atoms share the space.", "Our own script averages the atoms' charges, and gives any maximum of the density on a bond between two like atoms of a non-metal or metalloid to those atoms.", "The remaining notes are on the crystal's structure and ground state.", "In a crystal of molecules, the gap in r²SCAN+rVV10 was typically 35 to 45% narrower than by G₀W₀ in our tests."], "values": {"mean_charges_e": {"C": 0.58, "H": 0.12, "O": -1.26, "N": -1.22}, "charges_of_unlike_sites_e": {"C1": -0.05, "C2": 0.37, "C3": 1.53, "C4": 1.54, "C5": 0.37, "C6": 0.35, "C7": 0.37, "C8": 0.37, "C9": 0.38, "H1": 0.05, "H2": 0.1, "H3": 0.01, "H4": 0.49, "H5": 0.39, "H6": 0.01, "H7": 0.49, "H8": 0.0, "H9": 0.01, "H10": 0.06, "H11": 0.03, "H12": -0.01, "H13": 0.02, "H14": 0.04, "H15": 0.0, "H16": 0.0, "H17": 0.07, "H18": 0.41, "N1": -1.11, "N2": -1.34, "N3": -1.32, "N4": -1.12}, "mean_basin_volumes_Å3": {"C": 7.2, "H": 5.7, "O": 17.3, "N": 12.8}}, "structure": {"cell": {"a": 8.474, "b": 8.493, "c": 8.488, "alpha": 70.86, "beta": 83.01, "gamma": 62.19}, "sites": [["C", "2i", 0.0148, 0.3116, 0.1994], ["C", "2i", 0.0927, 0.7323, 0.2929], ["C", "2i", 0.1127, 0.1007, 0.2676], ["C", "2i", 0.1867, 0.6103, 0.8242], ["C", "2i", 0.2196, 0.8095, 0.1988], ["C", "2i", 0.2168, 0.2128, 0.7007], ["C", "2i", 0.3981, 0.0767, 0.7902], ["C", "2i", 0.4536, 0.6453, 0.71], ["C", "2i", 0.4895, 0.8108, 0.6868], ["H", "2i", 0.0382, 0.3687, 0.2874], ["H", "2i", 0.0672, 0.3618, 0.0801], ["H", "2i", 0.0801, 0.7391, 0.4213], ["H", "2i", 0.1082, 0.0889, 0.0304], ["H", "2i", 0.1273, 0.0261, 0.8085], ["H", "2i", 0.1499, 0.5848, 0.2995], ["H", "2i", 0.19, 0.8118, 0.6093], ["H", "2i", 0.1871, 0.3551, 0.6931], ["H", "2i", 0.2185, 0.2083, 0.5723], ["H", "2i", 0.2556, 0.7757, 0.0818], ["H", "2i", 0.3422, 0.7453, 0.2747], ["H", "2i", 0.3672, 0.2333, 0.3345], ["H", "2i", 0.3969, 0.103, 0.9081], ["H", "2i", 0.4168, 0.9214, 0.5741], ["H", "2i", 0.5022, 0.1059, 0.7145], ["H", "2i", 0.5162, 0.5834, 0.6097], ["H", "2i", 0.5114, 0.5385, 0.8291], ["H", "2i", 0.481, 0.2038, 0.0746], ["O", "2i", 0.1574, 0.0192, 0.4173], ["O", "2i", 0.2698, 0.4703, 0.9424], ["N", "2i", 0.0809, 0.1647, 0.7947], ["N", "2i", 0.142, 0.0118, 0.1548], ["N", "2i", 0.2637, 0.7005, 0.7078], ["N", "2i", 0.4305, 0.8836, 0.8276]], "relaxed_in": "r²SCAN+rVV10", "starting_structure": "a measured one from the Crystallography Open Database"}, "ground_state": {"method": "r²SCAN+rVV10", "program": "our DFT code", "energy_above_hull_meV_per_atom": 130, "magnetic_order": "none"}, "notes_on_the_results": {"notes": ["The remaining notes are on the crystal's structure and ground state.", "Its volume ends 7% smaller than in the measured structure from which it began. The calculation leaves out thermal and zero-point expansion."]}, "run_times": {"this_property": ["Our DFT code, r²SCAN+rVV10 single point with Bader charges (66 atoms, 100 k-points): 19 s on 16 vCPUs (AMD EPYC)."]}}